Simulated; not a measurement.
{"formula": "CsPtOsO6", "space_group": "Imma", "property": "magnetocrystalline anisotropy and orbital moments", "method": {"name": "r²SCAN with spin–orbit coupling, by second variation with a local stand-in for r²SCAN's exchange–correlation kernel in the spins' response", "program": "dft", "known_error": "On 20 ferromagnetic metals in our tests, given their measured structures and orders, it had the measured easy direction for 15 and the anisotropy constant within a factor of two for 10, but another order can reverse its sign."}, "notes": ["These values belong to the calculated collinear order, which may well not be the real one, and another order would have others.", "The finest k-mesh has 1,440 points, with 146 empty bands and a smearing of 0.1 eV.", "An element's sites are numbered as they come in the structure.", "The remaining notes are on the crystal's structure and ground state.", "Without a U, r²SCAN can turn an insulating oxide or halide with moments into a metal.", "r²SCAN can give a metal moments that are too large, or that the real one lacks, and can choose the wrong order."], "caution": "The crystal's structure or ground state is in some doubt; see the notes after the results.", "values": {"anisotropy_constant_MJ_per_m3": null}, "structure": {"cell": {"a": 7.111, "b": 7.249, "c": 10.104}, "sites": [["Cs", "4e", 0, 0.25, 0.6325], ["Pt", "4c", 0.25, 0.25, 0.25], ["Os", "4a", 0, 0, 0], ["O", "4e", 0, 0.25, 0.3323], ["O", "4e", 0, 0.25, 0.9518], ["O", "16j", 0.1864, 0.0445, 0.1264]], "relaxed_in": "r²SCAN", "starting_structure": "a calculated one from the Alexandria database"}, "ground_state": {"method": "r²SCAN", "program": "dft", "energy_above_hull_meV_per_atom": 29, "magnetic_order": "ferromagnetic", "kind_of_order_is_decided_in_this_method": false}, "notes_on_the_results": {"notes": ["None of the figures below is given as a value, since it is an oxide or a halide that comes out as a metal, which is often false and then spoils the anisotropy.", "Spin–orbit coupling is added to the collinear state by second variation. In r²SCAN the spin moments within atomic spheres are Pt 0.12, O1 0.25 μB.", "The easiest direction comes out as b. Spins along a cost 0.050 meV per magnetic atom more, and along c, the hardest, 0.302. The barrier between the first two is K = 0.061 MJ/m³, to within about 0.065 from the k-points and their smearing.", "Orbital moments within atomic spheres, in second variation, with the spins along b and then along a, and positive where parallel to the atom's spin: Pt −0.014 and 0.052; Os 0.004 and −0.009; O1 0.002 and 0.035 μB.", "The remaining notes are on the crystal's structure and ground state.", "The magnetic order is undecided, since the lowest states are too close to rank with confidence."]}, "run_times": {"this_property": ["r²SCAN single point with force-theorem magnetic anisotropy, 2 runs (18 atoms, 180 k-points, spin-polarised): 70 s and 4.9 min (1,440-point k-mesh for the non-self-consistent bands) on 16 vCPUs (Intel Xeon).", "pymatgen, Ewald sums of magnetic dipoles: 1 s on 4 vCPUs (Intel Xeon).", "Together these used 97 vCPU-minutes."]}}